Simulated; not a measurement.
{"formula": "BaNi5InP2", "space_group": "P4/mmm", "property": "optical response and colour of a metal", "method": {"name": "r²SCAN", "program": "dft", "known_error": "In our tests on 21 metals, its reflectance near 633 nm missed the measured one by 4 percentage points in the median, but by 19 to 28 in copper, TiN and AuAl₂, and in an earlier test by 38 in VN."}, "notes": ["The spectrum is that of independent particles, without local fields or spin–orbit coupling. The free electrons' damping isn't calculated, but taken as 0.1 eV. The transitions between bands are smeared by 0.1 eV, and their lifetimes, which would smooth peaks and dips, are left out.", "A reflectance is a flat surface's at normal incidence, and the colour is that of its mirror reflection in daylight. They and ε are means over polarisations. The film is free-standing and has that mean ε, and the sunlight is AM1.5G. The sphere is far smaller than the wavelength, and a value for a range is a mean over photon energy.", "The lowest plasmon is taken as the first energy at which ε₁ rises through zero with an ε₂ under 2, or under 5 if that zero is sharp. The strongest peak of energy loss can lie far higher. Over 8 eV ε₁ often grazes zero, so the plasmon can be many eV wide, and another zero could have counted. Its energy hasn't been tested against measurement."], "structure": {"cell": {"a": 3.958, "c": 9.103}, "sites": [["Ba", "1a", 0, 0, 0], ["Ni", "1d", 0.5, 0.5, 0.5], ["Ni", "4i", 0, 0.5, 0.3147], ["In", "1b", 0, 0, 0.5], ["P", "2h", 0.5, 0.5, 0.2155]], "relaxed_in": "r²SCAN", "starting_structure": "a calculated one, made by putting other elements into a structure from the Materials Project or the Crystallography Open Database and relaxing it with the learned potential PET-OMat"}, "values": {"unscreened_plasma_energy_of_free_electrons_eV": 4.17, "least_unscreened_plasma_energy_over_polarisations_eV": 2.53, "polarisation_of_plasmon_and_onset": "across c", "lowest_plasmon_eV": 13.19, "interband_onset_eV": null, "reflectance_percent": {"450 nm": 43, "550 nm": 50, "633 nm": 52, "650 nm": 52}, "permittivity_at_633_nm": {"ε1": -3.1, "ε2": 13}, "interband_ε2": {"0.5 eV": 42, "0.75 eV": 25, "1 eV": 23, "1.25 eV": 16, "1.5 eV": 14, "2 eV": 13, "3 eV": 5.6, "5 eV": 6.3}, "plasmonic_quality_−ε1/ε2_at_633_nm": 0.24, "colour_CIELAB": {"L*": 76, "a*": -1, "b*": 7, "C*": 7}, "sunlight_absorbed_by_an_opaque_piece_percent": 44, "daylight_through_a_10_nm_film_percent": 37, "width_of_hyperbolic_range_eV": 0.0, "absorption_of_a_small_sphere_in_water_um2_per_um3": {"400 to 700 nm": 29, "700 to 1350 nm": 7.7}, "mean_interband_ε2_from_800_to_2500_nm": 22}, "ground_state": {"method": "r²SCAN", "program": "dft", "energy_above_hull_meV_per_atom": 11, "magnetic_order": "none"}, "notes_on_the_results": {"notes": ["The free electrons' plasma energy is 4.17 eV (4.8 across c and 2.5 along c). The plasmon is given for light polarised across c, where the crystal conducts best. That polarisation's ε₁ first rises through zero at 3.40 eV, but with an ε₂ of 5.0 that is too damped to count as a plasmon. The lowest zero that is sharp, or has little loss, is the plasmon at 13.19 eV.", "Up to 8 eV, the mean ε₂ of the transitions between bands has a local peak of 6.8 at 5.2 eV. For light polarised across c, the ε₂ of the transitions between bands is already over 1 at 0.3 eV, the lowest energy that is looked at, so no onset is given. A clear window, in which it stays under 1 just above the plasmon, is looked for only where the plasmon lies under 5 eV.", "At 633 nm, depending on the polarisation, it reflects 50% across c and 56% along c, a contrast of 5 points by the unrounded values.", "Between 0.5 and 5 eV, a small sphere of it in water absorbs with its most prominent peak at 3.00 eV, where its cross-section for each volume is 45 μm² per μm³ and ε is −1.3 + 5.7i for the polarisation that absorbs most. The sphere's plasmon needs ε₁ near −3.5 and a small ε₂.", "From 1.08 eV to 1.73 eV, ε₁ is negative for one polarisation and positive for another, and that is the widest of several such stretches. But to count as hyperbolic it has to be larger in size than ε₂ in both, and no such range is 0.05 eV wide. Within that stretch it comes nearest at 1.40 eV, where ε is −10 + 13i across c and 4.1 + 19i along c."]}, "run_times": {"this_property": ["r²SCAN single point with independent-particle optics (9 atoms, 432 k-points, 140 bands, k·p interpolation between the k-points): 1.7 min on 4 vCPUs (AMD EPYC)."]}}